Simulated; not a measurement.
{"series": "H in conducting carbides, between the sites", "what_changes": "the host", "about": "These values are gathered from the members' own records, and the series may have further members that aren't given here. A pair of members is compared in the methods that have both. The methods disagree on it if two put it in opposite orders, each by more than any stated margin, and it's otherwise too close to tell if one is within that margin. Signs are counted likewise. A percentage is null where the mean size is within the margin. Agreement between methods doesn't show that they're right.", "quantities": [{"quantity": "the static solution energy from the guest's element, in eV", "methods_and_checks": ["The guest's element is taken as H₂ gas. Calculated in VASP, in an ideal crystal, at r²SCAN's structures, which began from learned potentials' searches. The other methods are single points. We found no sound measurement for this sort of guest and host, so these values are unchecked."], "members": [{"member": "TiC", "r²SCAN": 0.95, "r²SCAN+rVV10": 0.92, "PBEsol": 0.81, "RPBE": 1.07}, {"member": "Ti₂AlC", "r²SCAN": -0.31, "r²SCAN+rVV10": -0.36, "RPBE": -0.11}, {"member": "Ti₃SiC₂", "r²SCAN": 0.39, "r²SCAN+rVV10": 0.36, "PBEsol": 0.21, "RPBE": 0.53}, {"member": "VC", "note": "Its own record lists a doubt.", "r²SCAN": 1.67, "r²SCAN+rVV10": 1.66, "PBEsol": 1.52, "RPBE": 1.71}, {"member": "V₂AlC", "r²SCAN": 0.28, "r²SCAN+rVV10": 0.24, "PBEsol": 0.08, "RPBE": 0.44}, {"member": "ZrC", "r²SCAN": 0.58, "r²SCAN+rVV10": 0.55, "PBEsol": 0.51, "RPBE": 0.76}, {"member": "NbC", "note": "Its own record lists a doubt.", "r²SCAN": 1.9, "r²SCAN+rVV10": 1.89, "PBEsol": 1.9, "RPBE": 2.08}, {"member": "Mo₂C", "r²SCAN": 0.2, "r²SCAN+rVV10": 0.16, "PBEsol": -0.04, "RPBE": 0.32}, {"member": "hexagonal MoC", "r²SCAN": 0.57, "r²SCAN+rVV10": 0.53, "PBEsol": 0.47, "RPBE": 0.76}, {"member": "HfC", "r²SCAN": 0.8, "r²SCAN+rVV10": 0.78, "PBEsol": 0.72, "RPBE": 0.96}, {"member": "TaC", "r²SCAN": 2.16, "r²SCAN+rVV10": 2.14, "PBEsol": 2.04, "RPBE": 2.27}, {"member": "Ta₂AlC", "r²SCAN": 0.39, "r²SCAN+rVV10": 0.34, "PBEsol": 0.18, "RPBE": 0.54}, {"member": "Ta₂C", "r²SCAN": -0.22, "r²SCAN+rVV10": -0.25, "PBEsol": -0.48, "RPBE": -0.11}, {"member": "WC", "r²SCAN": 0.6, "r²SCAN+rVV10": 0.56, "PBEsol": 0.56, "RPBE": 0.82}, {"member": "W₂C", "r²SCAN": 0.61, "r²SCAN+rVV10": 0.56, "PBEsol": 0.35, "RPBE": 0.74}]}, {"quantity": "the static migration barrier in the easiest direction, in eV", "methods_and_checks": ["Calculated in VASP, in an ideal crystal, at r²SCAN's structures, which began from learned potentials' searches. The other methods are single points. A check against measurements of hydrogen in compounds had too few cases for a verdict."], "members": [{"member": "TiC", "note": "With vacancies in equilibrium, r²SCAN has at most about 10^-9 of the guests as interstitials at 400 °C.", "r²SCAN": 0.59, "r²SCAN+rVV10": 0.56, "PBEsol": 0.34, "RPBE": 0.5}, {"member": "Ti₂AlC", "r²SCAN": 0.39, "r²SCAN+rVV10": 0.39, "PBEsol": 0.37, "RPBE": 0.35}, {"member": "Ti₃SiC₂", "r²SCAN": 0.39, "r²SCAN+rVV10": 0.39, "PBEsol": 0.35, "RPBE": 0.34}, {"member": "VC", "note": "With vacancies in equilibrium, r²SCAN has at most about 10^-18 of the guests as interstitials at 400 °C. Its own record lists a doubt.", "r²SCAN": 0.39, "r²SCAN+rVV10": 0.39, "PBEsol": 0.3, "RPBE": 0.36}, {"member": "V₂AlC", "r²SCAN": 0.4, "r²SCAN+rVV10": 0.42, "PBEsol": 0.43, "RPBE": 0.35}, {"member": "ZrC", "note": "With vacancies in equilibrium, r²SCAN has at most about 10^-5 of the guests as interstitials at 400 °C.", "r²SCAN": 0.75, "r²SCAN+rVV10": 0.72, "PBEsol": 0.51, "RPBE": 0.64}, {"member": "NbC", "note": "With vacancies in equilibrium, r²SCAN has at most about 10^-14 of the guests as interstitials at 400 °C. Its own record lists a doubt.", "r²SCAN": 0.54, "r²SCAN+rVV10": 0.52, "PBEsol": 0.32}, {"member": "Mo₂C", "r²SCAN": 0.55, "r²SCAN+rVV10": 0.57, "PBEsol": 0.64, "RPBE": 0.54}, {"member": "hexagonal MoC", "note": "Its own record lists a doubt.", "r²SCAN": 0.51, "r²SCAN+rVV10": 0.51, "PBEsol": 0.33, "RPBE": 0.41}, {"member": "HfC", "note": "With vacancies in equilibrium, r²SCAN has at most about 10^-3 of the guests as interstitials at 400 °C.", "r²SCAN": 0.72, "r²SCAN+rVV10": 0.69, "PBEsol": 0.5, "RPBE": 0.64}, {"member": "TaC", "note": "With vacancies in equilibrium, r²SCAN has at most about 10^-12 of the guests as interstitials at 400 °C.", "r²SCAN+rVV10": 0.43, "PBEsol": 0.27, "RPBE": 0.35}, {"member": "Ta₂AlC", "r²SCAN": 0.48, "r²SCAN+rVV10": 0.49, "PBEsol": 0.5, "RPBE": 0.43}, {"member": "Ta₂C", "r²SCAN": 0.47, "r²SCAN+rVV10": 0.48, "PBEsol": 0.43, "RPBE": 0.42}, {"member": "WC", "r²SCAN": 0.72, "r²SCAN+rVV10": 0.71, "PBEsol": 0.5, "RPBE": 0.59}, {"member": "W₂C", "note": "With vacancies in equilibrium, r²SCAN has at most about 10^-2 of the guests as interstitials at 400 °C.", "r²SCAN": 0.33, "r²SCAN+rVV10": 0.36, "RPBE": 0.34}]}, {"quantity": "log₁₀ of a lone interstitial's diffusivity in m²/s, in the fastest direction at 400 °C, by transition-state theory with the guest's own vibrations", "methods_and_checks": ["Calculated in VASP, in an ideal crystal, at r²SCAN's structures, which began from learned potentials' searches. The other methods are single points. A check against measurements of hydrogen in compounds had too few cases for a verdict."], "members": [{"member": "TiC", "note": "With vacancies in equilibrium, r²SCAN has at most about 10^-9 of the guests as interstitials at 400 °C.", "r²SCAN": -9.6, "r²SCAN+rVV10": -9.5, "PBEsol": -7.8, "RPBE": -9.0}, {"member": "Ti₂AlC", "r²SCAN": -8.9, "r²SCAN+rVV10": -9.0, "PBEsol": -8.9, "RPBE": -8.7}, {"member": "Ti₃SiC₂", "r²SCAN": -9.3, "r²SCAN+rVV10": -9.3, "RPBE": -8.9}, {"member": "VC", "note": "With vacancies in equilibrium, r²SCAN has at most about 10^-18 of the guests as interstitials at 400 °C. Its own record lists a doubt.", "r²SCAN": -8.6, "r²SCAN+rVV10": -8.6, "PBEsol": -8.3, "RPBE": -8.4}, {"member": "V₂AlC", "r²SCAN": -9.8, "r²SCAN+rVV10": -9.9, "PBEsol": -10.0, "RPBE": -9.4}, {"member": "ZrC", "note": "With vacancies in equilibrium, r²SCAN has at most about 10^-5 of the guests as interstitials at 400 °C.", "r²SCAN": -11.7, "r²SCAN+rVV10": -11.5, "PBEsol": -9.9, "RPBE": -10.9}, {"member": "NbC", "note": "With vacancies in equilibrium, r²SCAN has at most about 10^-14 of the guests as interstitials at 400 °C. Its own record lists a doubt.", "r²SCAN": -9.8, "r²SCAN+rVV10": -9.6, "PBEsol": -8.1, "RPBE": -9.1}, {"member": "Mo₂C", "r²SCAN": -10.8, "r²SCAN+rVV10": -11.0, "PBEsol": -11.5, "RPBE": -10.7}, {"member": "hexagonal MoC", "note": "Its own record lists a doubt.", "r²SCAN": -9.0, "r²SCAN+rVV10": -9.0, "PBEsol": -7.6, "RPBE": -8.2}, {"member": "HfC", "note": "With vacancies in equilibrium, r²SCAN has at most about 10^-3 of the guests as interstitials at 400 °C.", "r²SCAN": -11.5, "r²SCAN+rVV10": -11.3, "PBEsol": -9.9, "RPBE": -10.9}, {"member": "TaC", "note": "With vacancies in equilibrium, r²SCAN has at most about 10^-12 of the guests as interstitials at 400 °C.", "r²SCAN+rVV10": -9.0, "PBEsol": -7.8, "RPBE": -8.5}, {"member": "Ta₂AlC", "r²SCAN": -10.2, "r²SCAN+rVV10": -10.3, "PBEsol": -10.2, "RPBE": -9.8}, {"member": "Ta₂C", "r²SCAN": -9.7, "r²SCAN+rVV10": -9.8, "PBEsol": -9.8, "RPBE": -9.4}, {"member": "WC", "r²SCAN": -10.1, "r²SCAN+rVV10": -10.0, "PBEsol": -8.4, "RPBE": -9.1}, {"member": "W₂C", "note": "With vacancies in equilibrium, r²SCAN has at most about 10^-2 of the guests as interstitials at 400 °C.", "r²SCAN": -9.8, "r²SCAN+rVV10": -10.0, "PBEsol": -10.7, "RPBE": -9.9}]}]}